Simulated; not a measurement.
{"formula": "SrBe2N2", "space_group": "I4/mcm", "property": "large polarons", "method": {"name": "r²SCAN, by Fröhlich's model and Feynman's solution of it, from the band masses, the Born charges and the vibrations at Γ", "program": "dft", "known_error": "In our tests on six simple semiconductors and halides, the electrons' coupling lay within 20% of the value that follows from measurements in five (listed by Devreese, arXiv:cond-mat/0004497) and was half of it in CuCl (whose measured phonon we took from memory), and holes, edges of d or f bands and compounds of Pb, Bi or Po weren't tested."}, "notes": ["Masses are in electron masses, at the polar phonons' energy from each band edge, and α is the Fröhlich coupling. The model leaves out short-range forces, which can trap a carrier whatever its α.", "Here k is in the reciprocal vectors of the cell that is given.", "The remaining notes are on the crystal's structure and ground state.", "The gap in r²SCAN is typically 20 to 30% too narrow, by our tests."], "structure": {"cell": {"a": 5.598, "c": 7.564}, "sites": [["Sr", "4a", 0, 0, 0.25], ["Be", "8h", 0.127, 0.627, 0], ["N", "8h", 0.3321, 0.8321, 0]], "relaxed_in": "r²SCAN", "starting_structure": "a measured one from the Crystallography Open Database"}, "values": {"electron_frohlich_coupling": 1.33, "electron_polaron_binding_meV": 86, "electron_polaron_mass_m_e": 0.55, "hole_frohlich_coupling": 3.9, "hole_polaron_binding_meV": 247, "hole_polaron_mass_m_e": 8.5, "mean_longitudinal_polar_phonon_meV": 62}, "ground_state": {"method": "r²SCAN", "program": "dft", "energy_above_hull_meV_per_atom": 0, "magnetic_order": "none"}, "notes_on_the_results": {"notes": ["ε∞ is 4.66 and ε₀ is 11.9, and 1/ε∞ − 1/ε₀, as a mean over directions, is 0.129. The longitudinal polar modes that screen most lie between 32 and 135 meV. One mean stands for them only roughly.", "Electrons, at Γ: the conductivity mass is 0.42, and α uses ⟨√m⟩² = 0.45. Summed over the polar modes, α is 1.33, and with a mean phonon of 64 meV the length √(ħ/2mω) is 11.5 Å. The polaron is bound by 86.1 meV, and its mass is 0.55. With the band's anisotropy, the coupling is taken to add to the polaron's mass as α = 1.54 would in a round band. Another valley at a point near k = (0, 0, 0.57), 0.12 eV further from the gap, is left out.", "Holes, at a point near k = (0.07, 0.07, 0.94): the conductivity mass is 3.0, and α uses ⟨√m⟩² = 3.5. Summed over the polar modes, α is 3.90, and with a mean phonon of 60 meV the length √(ħ/2mω) is 4.2 Å. The polaron is bound by 247 meV, and its mass is 8.5. By direction and band, the masses run from about 2.2 to 12 or more, so one mass stands for them only roughly. So heavy a carrier, with so short a length, may really be a small polaron, which this model doesn't describe. Another valley at a point near k = (0.1, 0.1, 0.25), 0.06 eV further from the gap, is left out."]}, "run_times": {"this_property": ["r²SCAN DFPT Γ-point phonons, permittivity and Born charges with their ground state (10 atoms, 5×5×5 k-mesh, further k-points of its own for the field's response): 14 s on 16 vCPUs (AMD EPYC).", "r²SCAN single point with band energies, 7 runs (10 atoms, 75 k-points): from 5 s (bands at 1 k-point) to 8 s (bands at 49 k-points) on 4 vCPUs (AMD EPYC), summing to 45 s.", "r²SCAN single point with band energies (10 atoms, 75 k-points, bands at 204 k-points): 10 s on 16 vCPUs (AMD EPYC).", "Together these used 9.4 vCPU-minutes."]}}